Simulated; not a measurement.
{"material": "amorphous Si₈₁K₁₃Ti₆ oxide", "family": "silicate glasses and oxynitrides", "design": {"base": "Si", "second": "Ti", "second_percent": 6, "third": "K", "third_percent": 13, "fourth": null, "fourth_percent": 0, "nitrogen": 0}, "nominal_atomic_percent": {"K": 4.63, "O": 64.35, "Si": 28.88, "Ti": 2.14}, "method": "One cell of this glass, which learned potentials quenched from the melt and DFT then relaxed. One cell's values scatter about the glass's. Springs kept the hot anions from pairing. So fast a quench leaves more disorder than a real glass has, and the composition may really crystallise or unmix. VASP then calculated the cells in r²SCAN+rVV10 at one k-point, without spin. A cell counts as relaxed if no force is over 0.15 eV/Å. A learned potential proposes how the ions follow a strain or a field, and directions in which it slides are pinned. That can leave one cell's modulus a fifth too high. The moduli are Voigt's averages, an upper bound. Neighbours are counted within 1.32 times the cation's usual distance to its three nearest anions, and their means are over the cations. The mean bond length averages each kind of bond's median. The formation energy is from the elements' crystals and molecules, whose runs had their own cutoff and k-meshes, with no correction. The electrons' responses are plain r²SCAN's. The spectrum is of independent electrons on a finer mesh, with the empty bands raised by HSE06's shift. Tauc's line is fitted where α is 30,000 to 200,000 per cm, and no gap is given where it ends well below the cells' lowest transitions. The index is at 633 nm, from ε∞ in a finite field, with that spectrum's dispersion.", "check_against_measurements": {"summary": "Against measurements on dense films and bulk glasses of oxides and oxynitrides, this method's mean error, and its root-mean-square error in a change, were: density 1% low and 5% (45 cases); Young's modulus 18% low and 21% (29 cases); index 1% high and 3% (34 cases); dielectric constant κ 3% low and 37% (76 cases); Tauc gap 13% low and 23% (31 cases, and 1 with no value). Over amorphous materials of all sorts, they were 1% high and 2% for 50 bond lengths, and 1% high and 13% for 53 coordination numbers. No formation energy or thermal conductivity was compared.", "properties": {"density": {"bar": "met", "least_change_taken_as_resolved": "12%"}, "Young's modulus": {"bar": "missed, with an error in a change of 21% (23% among films), against a bar of 11% and 64% for predicting no change", "least_change_taken_as_resolved": "26%"}, "refractive index": {"bar": "missed, with an error in a change of 4.1% among films, against a bar of 3.5% and 19% for predicting no change", "least_change_taken_as_resolved": "7%"}, "dielectric constant κ": {"bar": "missed, with an error in a change of 37% (45% among films), against a bar of 15% and 90% for predicting no change", "least_change_taken_as_resolved": "57%"}, "Tauc gap": {"bar": "missed, with an error in a change of 23%, against a bar of 9% and 39% for predicting no change", "least_change_taken_as_resolved": "26%"}, "mean bond length": {"bar": "missed, with an error in a change of 2.7% among films, against a bar of 2% and 22% for predicting no change", "least_change_taken_as_resolved": "4%"}, "mean coordination number": {"bar": "missed, with an error in a change of 13% (15% among films), against a bar of 10% and 69% for predicting no change", "least_change_taken_as_resolved": "17%"}}}, "atoms_in_the_cell": {"K": 6, "O": 65, "Si": 29, "Ti": 2}, "density_g_per_cm3": 2.386, "youngs_modulus_gpa": 63.254, "mean_coordination": 4.649, "mean_bond_length_angstrom": 1.995, "formation_energy_ev_per_atom": -2.93, "bulk_modulus_gpa": 37.601, "shear_modulus_gpa": 25.932, "failures": [], "structure_from_the_learned_potential": {"cubic_cell_side_angstrom": 11.544, "positions_angstrom": {"K": [[10.229, 6.672, 1.468], [7.051, 3.635, 4.613], [2.682, 8.534, 7.687], [3.45, 0.287, 8.261], [9.788, 9.174, 9.227], [7.081, 11.254, 2.609]], "O": [[0.518, 2.044, 11.522], [10.673, 5.646, 4.634], [4.4, 10.432, 3.469], [10.878, 9.077, 0.526], [6.191, 8.578, 3.22], [6.996, 5.927, 6.318], [3.832, 10.48, 11.14], [4.087, 8.688, 1.504], [5.868, 8.679, 11.227], [5.636, 8.314, 6.166], [10.279, 6.589, 10.143], [7.53, 0.425, 5.638], [2.7, 6.014, 0.578], [6.762, 5.571, 10.091], [1.489, 6.457, 9.79], [3.682, 2.369, 3.276], [5.217, 10.91, 6.278], [5.54, 0.812, 0.129], [8.068, 9.634, 0.721], [1.823, 3.883, 1.965], [3.356, 4.97, 3.682], [2.575, 0.341, 4.367], [8.598, 5.903, 8.494], [7.68, 2.65, 7.927], [1.407, 3.18, 4.322], [9.764, 10.407, 2.983], [3.8, 7.685, 3.815], [0.254, 0.978, 5.203], [9.279, 7.132, 6.26], [4.961, 9.591, 8.472], [8.811, 4.92, 11.275], [11.513, 1.679, 2.591], [0.247, 4.065, 6.691], [10.394, 3.06, 4.576], [5.488, 4.195, 8.147], [5.38, 0.995, 4.198], [9.74, 2.942, 1.155], [1.386, 2.405, 8.908], [5.543, 1.97, 6.663], [3.591, 0.473, 1.775], [7.275, 2.708, 11.507], [10.191, 0.402, 0.623], [7.746, 0.652, 9.92], [2.942, 1.247, 10.787], [10.483, 8.17, 4.085], [9.229, 11.537, 7.745], [11.426, 4.456, 9.18], [8.158, 7.606, 10.589], [4.506, 6.011, 5.704], [5.578, 1.971, 9.404], [10.521, 2.213, 7.872], [7.324, 7.15, 1.42], [0.293, 5.139, 0.167], [5.313, 6.739, 8.153], [7.441, 9.8, 7.167], [9.516, 2.619, 10.151], [3.377, 8.047, 10.561], [4.071, 5.554, 9.967], [0.508, 10.136, 4.423], [1.771, 10.756, 6.688], [5.814, 5.999, 3.397], [9.141, 4.512, 6.318], [8.306, 6.765, 3.792], [2.361, 3.754, 10.94], [9.528, 10.158, 5.539]], "Si": [[0.147, 2.161, 4.131], [0.141, 3.25, 8.153], [5.798, 9.638, 7.168], [0.05, 5.702, 10.165], [8.46, 10.886, 6.512], [10.892, 1.768, 1.083], [6.586, 1.494, 10.629], [4.312, 6.174, 4.101], [8.449, 6.052, 10.121], [7.321, 8.296, 0.225], [1.795, 4.668, 0.601], [4.316, 8.99, 11.476], [10.598, 4.298, 5.599], [5.627, 6.77, 6.591], [6.921, 7.143, 2.986], [4.555, 8.924, 3.038], [8.492, 5.867, 6.936], [2.633, 3.549, 3.335], [5.9, 0.679, 5.692], [10.494, 9.803, 4.278], [1.354, 11.279, 5.277], [3.956, 0.416, 0.229], [6.075, 2.7, 8.041], [5.471, 5.482, 9.171], [1.752, 2.324, 10.518], [9.682, 6.947, 4.698], [8.799, 3.303, 11.403], [2.932, 6.508, 10.586], [3.862, 0.612, 3.421]], "Ti": [[9.824, 10.22, 1.133], [8.97, 1.601, 8.705]]}}, "structure_relaxed_by_dft": {"cubic_cell_side_angstrom": 11.499, "positions_angstrom": {"K": [[10.176, 6.566, 1.536], [6.31, 3.639, 4.375], [2.696, 8.434, 7.557], [3.493, 0.263, 8.204], [9.792, 9.11, 9.206], [7.169, 11.267, 2.582]], "O": [[0.553, 2.021, 11.428], [10.537, 5.573, 4.57], [4.367, 10.522, 3.306], [10.881, 8.928, 0.503], [6.156, 8.669, 3.221], [6.935, 5.777, 6.235], [3.714, 10.459, 11.251], [4.057, 8.562, 1.53], [5.825, 8.758, 11.203], [5.714, 8.238, 6.115], [10.151, 6.507, 10.081], [7.574, 0.434, 5.658], [2.663, 6.015, 0.55], [6.662, 5.466, 10.154], [1.403, 6.502, 9.755], [3.796, 2.533, 3.416], [5.261, 10.807, 6.173], [5.536, 0.739, 0.153], [8.096, 9.576, 0.696], [1.902, 3.833, 1.906], [3.237, 5.113, 3.666], [2.627, 0.44, 4.386], [8.442, 5.707, 8.485], [7.658, 2.626, 7.938], [1.397, 3.194, 4.269], [9.774, 10.27, 2.961], [3.741, 7.828, 3.922], [0.292, 0.974, 5.194], [9.207, 7.005, 6.303], [4.964, 9.543, 8.403], [8.744, 4.877, 11.305], [0.062, 1.598, 2.551], [0.238, 4.031, 6.589], [10.346, 2.982, 4.485], [5.428, 4.157, 8.123], [5.442, 1.021, 4.184], [9.753, 2.865, 1.17], [1.393, 2.391, 8.808], [5.519, 1.906, 6.683], [3.533, 0.759, 1.779], [7.276, 2.635, 0.055], [10.234, 0.329, 0.589], [7.747, 0.622, 9.914], [2.983, 1.275, 10.685], [10.516, 8.105, 4.208], [9.259, 11.453, 7.783], [11.405, 4.456, 9.077], [8.034, 7.544, 10.501], [4.421, 6.024, 5.728], [5.575, 1.962, 9.422], [10.471, 2.206, 7.81], [7.232, 7.159, 1.42], [0.271, 5.084, 0.144], [5.415, 6.714, 8.144], [7.471, 9.75, 7.141], [9.499, 2.624, 10.121], [3.344, 8.061, 10.508], [3.971, 5.583, 9.84], [0.586, 10.118, 4.355], [1.819, 10.681, 6.649], [5.705, 6.114, 3.414], [9.082, 4.373, 6.294], [8.24, 6.872, 3.797], [2.353, 3.767, 10.827], [9.587, 10.148, 5.543]], "Si": [[0.177, 2.125, 4.085], [0.148, 3.239, 8.058], [5.831, 9.567, 7.114], [0.004, 5.67, 10.108], [8.501, 10.844, 6.519], [10.917, 1.705, 1.056], [6.583, 1.452, 10.631], [4.21, 6.291, 4.135], [8.356, 5.97, 10.107], [7.269, 8.28, 0.202], [1.792, 4.646, 0.56], [4.259, 8.973, 11.475], [10.505, 4.211, 5.519], [5.637, 6.703, 6.568], [6.855, 7.215, 2.993], [4.516, 8.98, 3.028], [8.412, 5.701, 6.918], [2.638, 3.626, 3.338], [5.944, 0.658, 5.679], [10.528, 9.741, 4.282], [1.411, 11.25, 5.25], [3.923, 0.474, 0.259], [6.056, 2.674, 8.042], [5.424, 5.443, 9.156], [1.771, 2.323, 10.411], [9.608, 6.911, 4.73], [8.789, 3.26, 11.403], [2.864, 6.534, 10.515], [3.893, 0.737, 3.416]], "Ti": [[9.858, 10.103, 1.11], [8.96, 1.581, 8.69]]}}, "run_times": ["melt and quench on the learned potential PET-MAD-S 1.6 (with VASP's single points, to correct its pressure), 6 runs (99 to 102 atoms): 6,884 to 8,413 s each on 4 vCPUs (AMD EPYC).", "r²SCAN+rVV10 relaxation in VASP, 6 runs (99 to 102 atoms): 276 to 1,702 s each on 16 vCPUs (AMD EPYC, Intel Xeon).", "r²SCAN response to a field in VASP, 4 runs (99 to 102 atoms): 1,676 to 3,079 s each on 16 vCPUs (AMD EPYC).", "r²SCAN+rVV10 force constants in VASP, 4 runs (99 to 102 atoms): 625 to 1,249 s each on 16 vCPUs (AMD EPYC, Intel Xeon).", "r²SCAN+rVV10 elastic constants in VASP, 6 runs (99 to 102 atoms): 979 to 2,275 s each on 16 vCPUs (AMD EPYC, Intel Xeon).", "HSE06 levels in VASP, 4 runs (99 to 102 atoms): 159 to 262 s each on 16 vCPUs (AMD EPYC).", "r²SCAN optical spectrum in VASP, 4 runs (99 to 102 atoms): 933 to 1,387 s each on 16 vCPUs (AMD EPYC).", "r²SCAN response to a field in VASP (again, by damped steps, as the Born charges had missed their sum rule) (99 atoms): 2,478 s on 16 vCPUs (AMD EPYC)."]}